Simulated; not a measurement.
{"material": "amorphous SiO₂/largely crystalline HfO₂ with an oxide layer of 50% Cs and 50% Hg", "family": "dipole layers between amorphous silica and largely crystalline hafnia", "design": {"dopant": "Hg", "codopant": "Cs", "share": 50}, "added_cations_1e14_per_cm2": {"Cs": 3.63, "Hg": 3.63}, "method": "Learned potentials made this structure. NEP89 quenched the two films, and PET-MAD relaxed them, and then, with every mass set to 25 u, melted the middle of the stack at 5000 K, held it at 3200 K for 4.5 ps, cooled it to 1400 K in 9 ps and then to 100 K, and relaxed it. r²SCAN at 500 eV (PAW, Γ point, dipole correction) then relaxed it for up to 12 steps, towards 0.12 eV/Å. Atoms tagged 0 stayed where the potentials put them, and those tagged 2 moved as one body. The undoped stacks' and crystalline oxides' values were calculated beforehand in the DFT code, with the same PAW files. A threshold shift is the vacuum step of a blank, which is the same stack with a layer of HfO₂, less this stack's.", "check_against_measurements": "This method missed its check: for six elements, differences between mean shifts were 0.32 V off, where 0.25 was allowed and predicting no change gives 0.44. That supports a large change's direction, and not its size. The other quantities are unchecked. No measured shift was compared for Cs. No measured shift was compared for Hg.", "limits": "There is no silicon channel, gate metal or fixed charge, and the layer was put at the interface by hand. The potentials have no explicit long-range electrostatics. PET-MAD's energies favour large dipoles more than r²SCAN's do, so it probably exaggerates differences between layers. The slab's free faces can set its gap. The melt's height is fixed by an assumed volume for each oxide, which the added thickness mostly repeats.", "note": "This is one small glass. Its step scatters from glass to glass by 0.6 to 1.2 V, depending on the layer, so only the mean of many is a prediction. A state's shares are as the DFT code divides it among the atoms, and another division would give other shares.", "zero_of_the_shifts": "The blank only adds HfO₂ to HfO₂, which should shift nothing, yet its vacuum step lies 0.26 ± 0.05 V from that of the stack with no layer, for an unknown cause. So the zero of these shifts is unsure by about that much, and those from the blank were mostly more negative than the measured ones.", "threshold_shift_of_all_cells_V": {"mean": -1.656, "standard_error": 0.107, "cells": 99, "mean_from_the_stack_with_no_layer": -1.392}, "r2SCAN": {"vacuum_step_hafnia_less_silica_eV": -0.115, "slab_gap_eV": 2.119, "highest_filled_state_shares": {"O": 0.83, "Si": 0.0, "Hf": 0.06, "Hg": 0.11, "Cs": 0.0}, "lowest_empty_state_shares": {"O": 0.47, "Si": 0.07, "Hf": 0.0, "Hg": 0.44, "Cs": 0.02}, "threshold_shift_V": -1.435, "largest_force_left_eV_per_angstrom": 0.064, "dopants": {"Cs": {"effective_coordination_number": 7.0, "oxygen_bond_angstrom": 3.116, "share_of_its_oxygens_on_Si": 0.62, "share_of_its_oxygens_on_Hf": 0.38}, "Hg": {"effective_coordination_number": 2.38, "oxygen_bond_angstrom": 2.091, "share_of_its_oxygens_on_Si": 0.6, "share_of_its_oxygens_on_Hf": 0.4}}, "Si_O_Si_bridges": 45, "oxygens_on_one_Si": 6, "O_O_bonds": 0}, "structure_from_the_learned_potentials": {"cell_angstrom": [10.5, 10.5, 30.0], "elements": "O O Si O O O O O O O Si O O O Si Si O O Si Si O O Si Si O O Si O Si Si O Si Si Si Si Si O Si Si O Si O Si O O O O O Si O O O O O O Si O O O O O O O Si O O Si O O O O O Hf O O Hf O O O O O Hf Hf Hf O Hf O O O O Hf O O O Hf O O Hf Hf O O O O O O O Hf O O O Hf Hf Hf O O O O O O O O Hf O O O Hf Hf Hf O Hf O Hf O O Hf O O O O Hf Hf Hf O O O O O Hg Cs O O Hg Cs Cs Cs Hg O Hg", "tags": "01011101001011010000100101111100011100000000010100001111011111011111100021121221221111222221221111221121121221112112212122112112122221121122122111111111111111", "positions_angstrom": [[8.918, 8.432, 8.513], [3.706, 3.906, 14.077], [9.775, 1.052, 7.279], [6.885, 9.651, 10.073], [9.358, 9.216, 10.937], [2.255, 1.008, 13.372], [4.837, 8.443, 8.111], [10.431, 7.179, 12.334], [6.283, 1.078, 8.726], [0.777, 1.049, 6.692], [7.034, 7.508, 12.412], [5.702, 6.305, 5.682], [1.091, 0.223, 11.079], [4.609, 6.591, 10.028], [7.134, 6.383, 6.554], [1.697, 10.25, 12.565], [3.78, 4.45, 5.427], [2.109, 9.531, 5.567], [1.842, 8.138, 6.408], [5.511, 2.351, 8.081], [0.257, 9.612, 13.178], [2.535, 3.349, 7.381], [4.111, 5.93, 6.078], [9.317, 3.972, 10.604], [6.579, 3.515, 7.858], [2.856, 9.042, 12.58], [0.439, 1.369, 10.128], [7.139, 3.672, 14.229], [9.726, 8.612, 12.413], [8.163, 8.652, 9.963], [4.159, 5.885, 7.702], [8.142, 3.76, 7.58], [2.794, 3.078, 8.95], [3.25, 5.18, 13.211], [3.341, 5.677, 10.483], [0.865, 6.008, 11.772], [8.94, 2.442, 6.98], [2.239, 0.499, 6.265], [9.228, 8.556, 6.922], [8.087, 7.658, 6.153], [5.133, 6.892, 8.545], [8.111, 5.044, 6.555], [3.501, 2.99, 6.116], [4.367, 2.756, 9.15], [4.866, 2.257, 6.606], [10.468, 5.09, 10.79], [2.849, 6.98, 5.759], [8.268, 4.126, 11.844], [3.508, 9.333, 8.44], [3.264, 0.193, 7.546], [6.653, 6.576, 8.097], [2.259, 8.384, 7.977], [7.55, 7.374, 10.84], [10.03, 2.5, 10.889], [3.965, 4.921, 11.77], [4.074, 8.279, 13.416], [0.204, 7.961, 6.465], [2.618, 4.539, 9.618], [5.526, 1.073, 11.394], [7.081, 6.072, 13.148], [5.556, 8.182, 12.624], [3.67, 6.692, 13.715], [8.663, 4.085, 9.091], [5.633, 0.222, 10.024], [4.124, 10.036, 9.803], [9.421, 5.04, 14.173], [8.075, 4.764, 13.392], [1.772, 2.046, 9.545], [1.616, 5.193, 12.972], [9.102, 10.183, 6.67], [2.8, 1.732, 5.334], [9.939, 0.973, 8.899], [10.311, 7.951, 24.239], [5.028, 10.359, 20.993], [2.967, 2.138, 19.507], [6.811, 2.703, 24.242], [1.566, 7.7, 20.743], [1.564, 3.996, 24.614], [3.311, 1.228, 22.852], [5.051, 7.828, 20.942], [10.309, 9.202, 22.656], [3.311, 2.701, 24.24], [4.868, 1.001, 19.041], [10.331, 8.836, 20.509], [1.552, 10.288, 20.941], [5.068, 6.514, 19.465], [8.561, 1.557, 24.666], [3.311, 6.478, 22.854], [6.812, 6.478, 22.854], [8.56, 9.246, 24.614], [8.561, 5.365, 23.141], [8.517, 1.783, 17.411], [10.312, 6.48, 22.85], [1.56, 1.555, 24.664], [1.557, 0.755, 18.967], [6.561, 7.789, 18.88], [1.745, 0.755, 17.021], [10.158, 3.867, 20.472], [3.311, 7.952, 24.241], [5.061, 1.555, 24.665], [10.393, 7.505, 18.908], [10.234, 10.169, 18.948], [10.31, 1.229, 22.853], [3.329, 10.115, 18.976], [6.757, 5.207, 19.002], [5.062, 6.805, 24.666], [1.588, 6.3, 18.985], [6.81, 9.201, 22.657], [10.31, 3.952, 22.659], [8.596, 10.379, 21.026], [6.777, 9.114, 20.511], [8.755, 1.051, 19.244], [6.812, 7.95, 24.241], [4.381, 9.031, 14.81], [10.086, 5.028, 18.909], [5.057, 3.996, 24.614], [8.558, 3.998, 24.616], [3.541, 5.022, 18.948], [6.811, 1.228, 22.854], [5.344, 2.731, 20.094], [8.563, 6.805, 24.666], [5.061, 0.115, 23.141], [8.489, 7.892, 20.545], [1.571, 4.764, 20.774], [3.311, 3.952, 22.656], [3.474, 3.786, 20.451], [6.844, 3.97, 20.565], [1.56, 0.116, 23.138], [5.072, 5.132, 21.059], [5.061, 5.366, 23.141], [5.06, 9.246, 24.614], [8.56, 0.117, 23.141], [6.811, 3.95, 22.658], [0.167, 2.18, 19.516], [3.256, 8.884, 20.568], [1.559, 9.246, 24.612], [3.356, 7.488, 18.964], [8.559, 5.166, 21.027], [3.311, 9.2, 22.656], [10.311, 2.702, 24.242], [8.516, 6.523, 18.95], [1.56, 5.366, 23.141], [1.56, 6.805, 24.666], [1.562, 6.029, 17.026], [5.002, 1.142, 17.166], [6.856, 0.146, 19.118], [2.106, 6.651, 10.913], [3.197, 10.301, 15.963], [8.034, 1.131, 12.69], [8.29, 6.706, 16.998], [8.233, 8.464, 13.118], [4.134, 2.162, 12.673], [7.088, 9.421, 16.315], [1.218, 3.123, 15.537], [5.292, 5.492, 16.088], [7.826, 2.808, 15.913], [8.348, 2.679, 20.373], [10.167, 6.171, 16.169]]}, "structure_after_r2SCAN": {"cell_angstrom": [10.5, 10.5, 30.0], "elements": "O O Si O O O O O O O Si O O O Si Si O O Si Si O O Si Si O O Si O Si Si O Si Si Si Si Si O Si Si O Si O Si O O O O O Si O O O O O O Si O O O O O O O Si O O Si O O O O O Hf O O Hf O O O O O Hf Hf Hf O Hf O O O O Hf O O O Hf O O Hf Hf O O O O O O O Hf O O O Hf Hf Hf O O O O O O O O Hf O O O Hf Hf Hf O Hf O Hf O O Hf O O O O Hf Hf Hf O O O O O Hg Cs O O Hg Cs Cs Cs Hg O Hg", "tags": "01011101001011010000100101111100011100000000010100001111011111011111100021121221221111222221221111221121121221112112212122112112122221121122122111111111111111", "positions_angstrom": [[8.918, 8.432, 8.513], [3.664, 3.814, 14.012], [9.775, 1.052, 7.279], [6.898, 9.643, 10.065], [9.362, 9.128, 10.926], [2.275, 0.942, 13.256], [4.837, 8.443, 8.111], [10.405, 7.104, 12.398], [6.283, 1.078, 8.726], [0.777, 1.049, 6.692], [7.003, 7.43, 12.34], [5.702, 6.305, 5.682], [1.067, 0.158, 11.009], [4.56, 6.599, 10.013], [7.134, 6.383, 6.554], [1.693, 10.182, 12.486], [3.78, 4.45, 5.427], [2.109, 9.531, 5.567], [1.842, 8.138, 6.408], [5.511, 2.351, 8.081], [0.251, 9.565, 13.126], [2.535, 3.349, 7.381], [4.111, 5.93, 6.078], [9.277, 3.921, 10.597], [6.579, 3.515, 7.858], [2.826, 8.955, 12.454], [0.449, 1.357, 10.119], [6.866, 3.562, 14.032], [9.711, 8.539, 12.409], [8.154, 8.619, 9.954], [4.159, 5.885, 7.702], [8.142, 3.76, 7.58], [2.794, 3.078, 8.95], [3.204, 5.089, 13.154], [3.297, 5.67, 10.461], [0.817, 5.947, 11.775], [8.94, 2.442, 6.98], [2.239, 0.499, 6.265], [9.228, 8.556, 6.922], [8.087, 7.658, 6.153], [5.133, 6.892, 8.545], [8.111, 5.044, 6.555], [3.501, 2.99, 6.116], [4.367, 2.756, 9.15], [4.866, 2.257, 6.606], [10.385, 5.07, 10.8], [2.849, 6.98, 5.759], [8.11, 4.002, 11.713], [3.508, 9.333, 8.44], [3.264, 0.193, 7.546], [6.653, 6.576, 8.097], [2.259, 8.384, 7.977], [7.518, 7.325, 10.769], [10.047, 2.482, 10.889], [3.924, 4.862, 11.71], [4.036, 8.187, 13.294], [0.204, 7.961, 6.465], [2.579, 4.547, 9.573], [5.549, 1.043, 11.4], [7.024, 5.987, 13.047], [5.52, 8.092, 12.514], [3.61, 6.615, 13.61], [8.663, 4.085, 9.091], [5.642, 0.209, 10.027], [4.127, 10.037, 9.797], [9.28, 4.736, 14.026], [7.909, 4.602, 13.267], [1.789, 2.029, 9.541], [1.575, 5.081, 12.924], [9.102, 10.183, 6.67], [2.8, 1.732, 5.334], [9.939, 0.973, 8.899], [10.149, 7.68, 23.865], [4.858, 10.104, 20.618], [2.797, 1.898, 19.152], [6.648, 2.433, 23.867], [1.44, 7.456, 20.373], [1.401, 3.726, 24.239], [3.148, 0.957, 22.477], [4.899, 7.577, 20.588], [10.147, 8.932, 22.281], [3.149, 2.431, 23.865], [4.717, 0.783, 18.68], [10.175, 8.573, 20.144], [1.399, 10.033, 20.562], [4.915, 6.268, 19.12], [8.399, 1.287, 24.291], [3.148, 6.208, 22.479], [6.65, 6.207, 22.479], [8.397, 8.976, 24.239], [8.399, 5.095, 22.766], [8.332, 1.523, 17.076], [10.15, 6.21, 22.475], [1.398, 1.285, 24.289], [1.385, 0.516, 18.63], [6.402, 7.535, 18.52], [1.538, 0.551, 16.68], [9.989, 3.619, 20.082], [3.149, 7.681, 23.866], [4.898, 1.285, 24.291], [10.242, 7.21, 18.594], [10.073, 9.901, 18.578], [10.148, 0.959, 22.478], [3.184, 9.89, 18.586], [6.597, 4.942, 18.632], [4.899, 6.535, 24.291], [1.495, 6.068, 18.662], [6.648, 8.931, 22.282], [10.148, 3.682, 22.285], [8.438, 10.114, 20.653], [6.617, 8.858, 20.146], [8.6, 0.788, 18.901], [6.65, 7.68, 23.866], [4.354, 8.937, 14.672], [9.872, 4.726, 18.496], [4.894, 3.726, 24.24], [8.395, 3.727, 24.241], [3.386, 4.782, 18.599], [6.649, 0.958, 22.479], [5.172, 2.491, 19.738], [8.401, 6.535, 24.291], [4.898, -0.155, 22.766], [8.324, 7.636, 20.182], [1.4, 4.525, 20.383], [3.148, 3.681, 22.281], [3.313, 3.535, 20.092], [6.683, 3.71, 20.202], [1.397, -0.154, 22.764], [4.916, 4.878, 20.688], [4.898, 5.096, 22.767], [4.898, 8.975, 24.239], [8.397, -0.154, 22.766], [6.648, 3.68, 22.283], [-0.007, 1.919, 19.155], [3.121, 8.661, 20.193], [1.397, 8.976, 24.237], [3.228, 7.263, 18.596], [8.394, 4.919, 20.641], [3.149, 8.93, 22.282], [10.149, 2.431, 23.867], [8.353, 6.252, 18.62], [1.398, 5.096, 22.767], [1.397, 6.535, 24.291], [1.462, 5.835, 16.697], [4.9, 1.034, 16.822], [6.69, -0.105, 18.768], [2.043, 6.609, 10.906], [3.058, 10.146, 15.721], [8.087, 1.047, 12.67], [8.139, 6.492, 16.655], [8.196, 8.378, 13.071], [4.219, 2.143, 12.695], [7.019, 9.225, 16.032], [1.036, 3.005, 15.356], [5.282, 5.481, 15.886], [7.527, 2.628, 15.701], [8.182, 2.424, 20.001], [10.057, 6.068, 15.937]]}, "run_times": ["melt and quench of 2 cells with the learned potential PET-MAD, 64 runs (158 atoms): 2,548 to 8,130 s each on 4 vCPUs (AMD EPYC, Intel Xeon).", "r²SCAN relaxation, 119 runs (158 atoms): 164 to 1,508 s each on 16 vCPUs (AMD EPYC, Intel Xeon).", "HSE06 single point, 3 runs (158 atoms): 474 to 675 s each on 16 vCPUs (AMD EPYC)."]}